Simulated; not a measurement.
{"formula": "HfTi2NiPd3As4", "space_group": "Pm", "property": "relaxed structure and formation energy", "method": {"name": "r²SCAN", "program": "dft", "known_error": "On compounds other than oxides and halides in our tests, it missed measured formation enthalpies by 0.06 eV per atom and volumes by 1.6% on average. Its competing phases and elements may have used any of our builds. Put on one zero, their energies agreed within 0.13 meV per atom in nine of ten, but about one magnetic run in fifty ended in another state."}, "notes": ["A learned potential took the relaxation's first steps, and DFT finished it. No distortion of lower symmetry was looked for, except any that an order of spins or orbitals brings, so the crystal may be unstable against one.", "The values with spin–orbit coupling rest on a further run, with no atom moved. All the others leave it out.", "The hull is built from a list of measured and predicted phases of these elements, in the same method. Most of those were relaxed by a learned potential and then loosely by DFT, which in a few left the potential's cell as it was.", "In our tests the cohesive energies of 22 transition metals missed by 0.4 eV per atom on average, and a compound carries its elements' errors in proportion.", "The states at the Fermi level are averaged over about 0.1 eV.", "A label such as Ti1 counts that element's sites, in the structure's order.", "The formation energy is relative to hcp Hf, ω-Ti (lower in r²SCAN than its usual form), ferromagnetic fcc Ni, fcc Pd (ferromagnetic in r²SCAN, unlike the real metal; the moments lower that metal by about 10 meV per Pd atom) and black As (not its usual form).", "Our list of phases has no other structure of this formula, so none was compared."], "values": {"formation_energy_eV_per_atom": -0.779, "energy_above_hull_meV_per_atom": 18, "cohesive_energy_eV_per_atom": 4.79, "band_gap_eV": 0.0, "states_at_fermi_level_per_eV_per_atom": 0.14, "unenhanced_sommerfeld_coefficient_mJ_per_K2_per_mol_of_atoms": 0.34, "density_g_per_cm3": 8.66, "volume_Å3_per_atom": 16.59, "magnetic_order": "none", "formation_energy_with_spin_orbit_eV_per_atom": -0.777, "band_gap_with_spin_orbit_eV": 0.0, "states_at_fermi_level_with_spin_orbit_per_eV_per_atom": 0.15, "dimensions_of_bonding": 3, "is_polar": true, "nearest_neighbours_Å": {"Ni–As": 2.34, "Pd–As": 2.46, "Ti–As": 2.49, "Hf–As": 2.7}, "neighbours": {"Hf": "5 As (2 at 2.70, 1 at 2.81 and 2 at 2.87 Å), 1 Ni at 2.81 Å, 5 Pd (2 at 2.86, 2 at 2.91 and 1 at 3.15 Å) and 2 Ti at 3.48 Å [1 more As at 3.78 Å]", "Ti1": "5 As (2 at 2.64, 1 at 2.71 and 2 at 2.76 Å), 4 Pd (1 at 2.81, 2 at 2.94 and 1 at 3.16 Å), 2 Ni at 2.90 Å, 2 Ti at 3.27 and 3.34 Å and 2 Hf at 3.48 Å [1 more As at 3.68 Å]", "Ti2": "5 As (1 at 2.49, 2 at 2.63 and 2 at 2.70 Å), 4 Pd (2 at 2.92, 1 at 2.97 and 1 at 3.18 Å), 2 Ni at 3.02 Å and 2 Ti at 3.27 and 3.34 Å", "Ni": "4 As (1 at 2.34, 2 at 2.43 and 1 at 2.55 Å), 2 Pd at 2.67 Å, 1 Hf at 2.81 Å and 4 Ti (2 at 2.90 and 2 at 3.02 Å) [NiAs₄ tetrahedron, angles 96 to 118°]", "Pd1": "4 As (2 at 2.46, 1 at 2.47 and 1 at 2.65 Å), 2 Pd at 2.87 Å, 4 Ti (2 at 2.92 and 2 at 2.94 Å) and 1 Hf at 3.15 Å [PdAs₄ tetrahedron, angles 90 to 119°]", "Pd2": "4 As (2 at 2.48, 1 at 2.50 and 1 at 2.60 Å), 2 Ni at 2.67 Å, 2 Ti at 2.81 and 3.18 Å and 2 Hf at 2.91 Å [PdAs₄ tetrahedron, angles 100 to 115°]", "Pd3": "4 As (1 at 2.50, 2 at 2.60 and 1 at 2.61 Å), 2 Hf at 2.86 Å, 2 Pd at 2.87 Å and 2 Ti at 2.97 and 3.16 Å", "As1": "3 Pd (1 at 2.47 and 2 at 2.48 Å), 1 Ni at 2.55 Å and 4 Ti (2 at 2.63 and 2 at 2.76 Å)", "As2": "1 Ni at 2.34 Å, 3 Pd (2 at 2.60 and 1 at 2.65 Å), 4 Ti (2 at 2.64 and 2 at 2.70 Å) and 1 Hf at 2.81 Å", "As3": "4 Pd (2 at 2.46, 1 at 2.50 and 1 at 2.61 Å), 2 Hf at 2.70 Å and 1 Ti at 2.71 Å", "As4": "2 Ni at 2.43 Å, 1 Ti at 2.49 Å, 2 Pd at 2.50 and 2.60 Å and 2 Hf at 2.87 Å"}, "shortest_distances_of_other_pairs_Å": {"Hf–Hf": 3.82, "Ni–Ni": 3.82}, "lowest_mixture_of_other_formulas": [{"formula": "Ti3Ni4As4", "space_group": "Pm", "share_of_atoms": 0.25, "formation_energy_eV_per_atom": -0.76, "structure_is_from": "OQMD"}, {"formula": "HfPd5As", "space_group": "P4/mmm", "share_of_atoms": 0.242, "formation_energy_eV_per_atom": -0.684, "structure_is_from": "Alexandria"}, {"formula": "TiAs", "space_group": "P6_3/mmc", "share_of_atoms": 0.227, "formation_energy_eV_per_atom": -1.06, "structure_is_from": "the Materials Project"}, {"formula": "Hf3Pd4As4", "space_group": "Pm", "share_of_atoms": 0.206, "formation_energy_eV_per_atom": -0.847, "structure_is_from": "OQMD"}, {"formula": "PdAs2", "space_group": "Pa-3", "share_of_atoms": 0.074, "formation_energy_eV_per_atom": -0.345, "structure_is_from": "the Materials Project"}], "energy_above_that_mixture_meV_per_atom": 18}, "structure": {"cell": {"a": 6.361, "b": 3.822, "c": 7.507, "beta": 90.16}, "sites": [["Hf", "1a", 0, 0, 0], ["Ti", "1b", 0.0845, 0.5, 0.3809], ["Ti", "1b", 0.5792, 0.5, 0.5011], ["Ni", "1a", 0.9131, 0, 0.6325], ["Pd", "1a", 0.399, 0, 0.2499], ["Pd", "1b", 0.1741, 0.5, 0.7475], ["Pd", "1b", 0.6958, 0.5, 0.1177], ["As", "1a", 0.3059, 0, 0.5689], ["As", "1a", 0.8041, 0, 0.3346], ["As", "1b", 0.29, 0.5, 0.0659], ["As", "1b", 0.7694, 0.5, 0.7909]], "relaxed_in": "r²SCAN", "before_relaxation": {"source": "a calculated one from the Open Quantum Materials Database", "space_group": "Pm", "cell": {"a": 6.358, "b": 3.853, "c": 7.553, "beta": 90.19}, "sites": [["Hf", "1a", 0, 0, 0], ["Ti", "1b", 0.0831, 0.5, 0.3781], ["Ti", "1b", 0.5778, 0.5, 0.4999], ["Ni", "1a", 0.9083, 0, 0.6325], ["Pd", "1a", 0.3956, 0, 0.2487], ["Pd", "1b", 0.1734, 0.5, 0.7454], ["Pd", "1b", 0.6967, 0.5, 0.1193], ["As", "1a", 0.3056, 0, 0.5687], ["As", "1a", 0.8027, 0, 0.3339], ["As", "1b", 0.2923, 0.5, 0.0628], ["As", "1b", 0.7656, 0.5, 0.7918]]}}, "notes_on_the_results": {"notes": ["Through its 5 As, Hf shares edges with 2 Hf, 2 Ti, 1 Ni and 5 Pd, and corners with 4 Ti, 3 Ni and 5 Pd. Through its 5 As, Ti1 shares edges with 2 Hf, 4 Ti, 2 Ni and 4 Pd, and corners with 4 Ti (Ti–As–Ti 138 to 144°) and 8 Pd. Through its 5 As, Ti2 shares edges with 4 Ti, 2 Ni and 4 Pd, and corners with 4 Hf, 4 Ti (Ti–As–Ti 138 to 144°), 2 Ni and 6 Pd. Through its 4 As, Ni shares edges with 1 Hf, 4 Ti and 2 Pd, and corners with 3 Hf, 2 Ti, 2 Ni (Ni–As–Ni 104°) and 6 Pd. Through its 4 As, Pd1 shares edges with 1 Hf, 4 Ti and 2 Pd, and corners with 3 Hf, 2 Ti, 2 Ni and 6 Pd (Pd–As–Pd 102 to 128°). Through its 4 As, Pd2 shares edges with 2 Hf, 2 Ti and 2 Ni, and corners with 6 Ti and 8 Pd (Pd–As–Pd 101 to 128°). Through its 4 As, Pd3 shares edges with 2 Hf, 2 Ti and 2 Pd, and corners with 2 Hf, 6 Ti, 4 Ni and 4 Pd (Pd–As–Pd 95 to 116°).", "No lower state came from starting with parallel spins.", "It has no gap, as the valence and conduction bands overlap, by at least 0.22 eV.", "With spin–orbit coupling it has no gap, as the valence and conduction bands overlap by at least 0.19 eV. Without it there is none, as they overlap by at least 0.22 eV. The two overlaps come from different k-points, so a change in them needn't all be the coupling's."]}, "run_times": {"relaxation_and_ground_state": ["The learned potential PET-OMat, first guess at the structure, which DFT may not use (11 atoms): 7 s on 4 vCPUs (AMD EPYC).", "r²SCAN single point, 2 runs (11 atoms): 28 s (54 k-points, spin-polarised) and 29 s (192 k-points, light settings) on 4 vCPUs (AMD EPYC).", "r²SCAN single point, 3 runs (11 atoms): from 18 s (192 k-points, spin-polarised, light settings) to 24 s (480 k-points) on 16 vCPUs (AMD EPYC), summing to 60 s.", "r²SCAN relaxation (11 atoms, 210 k-points, 6 steps): 33 s on 16 vCPUs (AMD EPYC).", "r²SCAN single point with band energies, 4 runs (11 atoms, 240 k-points): from 18 s (bands at 30 k-points) to 87 s (bands at 1,108 k-points) on 16 vCPUs (AMD EPYC), summing to 2.9 min.", "r²SCAN single point with density of states (11 atoms, 96 k-points, 768-point k-mesh for the density of states): 21 s on 16 vCPUs (AMD EPYC).", "r²SCAN+SOC single point with density of states (11 atoms, 96 k-points, 768-point k-mesh for the density of states): 99 s on 16 vCPUs (AMD EPYC).", "r²SCAN+SOC single point with band energies (11 atoms, 96 k-points, bands at 15 k-points): 42 s on 16 vCPUs (AMD EPYC).", "Together these used 2.0 vCPU-hours."]}}